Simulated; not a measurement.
{"formula": "BaIrSn2", "space_group": "Cmcm", "property": "Mössbauer parameters", "of": {"nucleus": "193Ir"}, "method": {"name": "r²SCAN", "program": "dft", "known_error": "These runs use's own PAW data, which differ from the ground state's."}, "notes": ["Spin–orbit coupling is left out, which can move the gradients at and beside Ir and Sn. In our tests it moved some heavy elements' by next to nothing, and Bi's in Bi₂Se₃ by over half.", "Where the asymmetry is near 1, the signs and Vzz's axis say little."], "values": {"sites": {"Ir": {"isomer_shift_mm_per_s": -0.2, "quadrupole_splitting_mm_per_s": -1.78, "Vzz_1e21_V_per_m2": -10.1, "asymmetry": 0.96, "Vzz_axis": "along a"}}}, "structure": {"cell": {"a": 4.391, "b": 12.666, "c": 7.71}, "sites": [["Ba", "4c", 0, 0.0528, 0.25], ["Ir", "4c", 0, 0.7823, 0.25], ["Sn", "8f", 0, 0.3328, 0.0516]], "relaxed_in": "r²SCAN", "starting_structure": "a calculated one from the Alexandria database"}, "ground_state": {"method": "r²SCAN", "program": "dft", "energy_above_hull_meV_per_atom": 0, "magnetic_order": "none"}, "notes_on_the_results": {"notes": ["The parameters are for atoms at rest. Velocities are for the γ ray of 73 keV. The splitting has the sign of eQVzz, for the ground level's tabulated quadrupole moment Q of +751 mb (Stone, IAEA, INDC(NDS)-0833, 2021).", "By Löwdin's projections in the DFT code, Ir's d orbitals hold 8.23 electrons, and dxy + dx²−y² − (dxz + dyz)/2 − dz² is +0.01, with z along the axis of Vzz. These counts move charge from anions to cations, so they compare only between sites with like neighbours, and to about 0.03 electron. A positive imbalance makes Vzz more positive, but uneven p orbitals, which aren't counted, often outweigh it.", "The isomer shift is against Ir metal, from the density at the nucleus by a straight line that is fitted to the measured shifts of 7 sites. So few sites make the known error itself unsure, and five of them are complex ions, which we calculated in salts of our own choice."]}, "run_times": {"this_property": ["r²SCAN single point with electric field gradients (8 atoms, 1,920 k-points): 2.6 min on 4 vCPUs (Intel Xeon).", "r²SCAN single point with electric field gradients on a coarser k-mesh as a check (8 atoms, 900 k-points): 65 s on 4 vCPUs (Intel Xeon).", "r²SCAN single point (8 atoms, 432 k-points): 33 s on 4 vCPUs (AMD EPYC).", "Together these used 17 vCPU-minutes."]}}